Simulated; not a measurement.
{"material": "amorphous Zr₀.₇Nb₀.₃O₁.₃₁N₀.₅₆ on GaN", "family": "amorphous insulators on GaN and silicon carbide", "design": {"channel": "GaN", "host": "Zr", "guest": "Nb", "share": 0.3, "nitrogen": 0.3}, "what": "one periodic stack of amorphous Zr₀.₇Nb₀.₃O₁.₃₁N₀.₅₆ and GaN(0001), with two interfaces", "formula": "Ga120Nb11Zr26H18N143O54", "method": "Quenched from the melt with the learned potential PET-MAD, and partly relaxed in r²SCAN with the channel's inner planes held. The barriers use this stack's line-up, HSE06 edges for the channel, and dielectric-dependent PBE0 edges for the vibrating glass. The channel is two mirrored halves, whose backs are capped with hydrogen and face each other across a gap.", "check_against_measurements": {"summary": "Barriers for holes were compared with 18 photoemission values from three groups, mostly of simple oxides on GaN. A change of insulator within one group's values was 0.63 eV off, against 1.03 eV for predicting no change, but among the metal oxides alone it was hardly better than predicting no change. Barriers for electrons failed the same check (1.6 eV off, no better than no change), and oxynitrides, the interface's own dipole and the other properties are unchecked.", "properties": {"barrier for holes": {"bar": "missed, with an error in a change of 0.63 eV, where 0.5 was allowed and predicting no change gives 1.03", "least_change_taken_as_resolved": "0.65 eV"}}, "failed": {"barrier for electrons": "an error in a change of 1.63 eV, against a bar of 0.50 and 1.60 for predicting no change"}}, "known_limit": "Against 12 measured cases on GaN and SiC, ten of this method's conduction edges were within about 0.8 eV, as often high as low. MgO's was about 3 eV too low, and that of an oxide of Al and Ti 1.5 eV too high. So a change in the barrier for electrons between insulators was no better than predicting none.", "caveats": ["By our own rule, a cell is partly crystallised if its cations' strongest Bragg peak is over half a perfect crystal's. Glassy ones have 0.15 to 0.4 of it, and some lie between.", "The hybrid's gaps of these glasses can miss those of real films by about 2 eV either way. Silica's is 9.9 eV against a measured 8.9 (Afanas'ev and Stesmans, 2000), and MgO's barriers on GaN are 2.3 eV for holes and 0.1 for electrons, against a measured 1.2 and 2.8 (Supardan and colleagues, 2019)."], "against_photoemission": "This very pair wasn't compared. In the check's ZrO₂ on GaN, the insulator's conduction edge over the channel's valence edge is 0.32 eV below one group's measured value, and the barrier for holes is 0.75 eV above one group's measured value. Nitrogen moves the valence edge, and this design may miss by another amount.", "quench_ps": 13.8, "partly_crystallised": false, "strongest_bragg_peak_of_the_cations": 0.341, "barriers_ev": {"electrons": 0.16, "holes": 0.11}, "r2scan_gap_at_one_k_point_ev": 2.041, "largest_force_left_ev_angstrom": 0.063, "structure_from_learned_potential": {"lattice_angstrom": [[9.567, 5.524, 0.0], [-9.567, 5.524, 0.0], [0.0, 0.0, 44.533]], "sites_fractional": [["Ga", 0.0021, 0.5041, 0.6299], ["Ga", 0.1661, 0.8379, 0.6266], ["Ga", 0.9991, 0.0018, 0.6295], ["Ga", 0.164, 0.3359, 0.6291], ["Ga", 0.3359, 0.6733, 0.6301], ["Ga", 0.334, 0.1746, 0.6309], ["Ga", 0.4985, 0.5051, 0.6324], ["Ga", 0.6656, 0.8406, 0.6309], ["Ga", 0.4988, 0.0059, 0.6319], ["Ga", 0.6653, 0.3389, 0.6311], ["Ga", 0.832, 0.6687, 0.6259], ["Ga", 0.8351, 0.1738, 0.6282], ["N", 0.1686, 0.6704, 0.6153], ["N", 0.3343, 0.0079, 0.6158], ["N", 0.1661, 0.1695, 0.6158], ["N", 0.3327, 0.5043, 0.6164], ["N", 0.5001, 0.8407, 0.6155], ["N", 0.4997, 0.3403, 0.6159], ["N", 0.6635, 0.6719, 0.616], ["N", 0.833, 0.0041, 0.6158], ["N", 0.6651, 0.1718, 0.6162], ["N", 0.8336, 0.5005, 0.6153], ["N", 0.9988, 0.8357, 0.6137], ["N", 0.001, 0.3377, 0.6144], ["Ga", 0.1671, 0.6664, 0.5715], ["Ga", 0.3346, 0.002, 0.5719], ["Ga", 0.167, 0.1669, 0.5719], ["Ga", 0.3338, 0.5007, 0.5722], ["Ga", 0.5001, 0.8346, 0.572], ["Ga", 0.5001, 0.3345, 0.5722], ["Ga", 0.6649, 0.6672, 0.5719], ["Ga", 0.833, 1.0, 0.5719], ["Ga", 0.6658, 0.1672, 0.5722], ["Ga", 0.8332, 0.4988, 0.5715], ["Ga", 0.0, 0.834, 0.5706], ["Ga", 0.0003, 0.3339, 0.5712], ["N", 0.0, 0.5, 0.5573], ["N", 0.1667, 0.8333, 0.5573], ["N", 0.0, 0.0, 0.5573], ["N", 0.1667, 0.3333, 0.5573], ["N", 0.3333, 0.6667, 0.5573], ["N", 0.3333, 0.1667, 0.5573], ["N", 0.5, 0.5, 0.5573], ["N", 0.6667, 0.8333, 0.5573], ["N", 0.5, 0.0, 0.5573], ["N", 0.6667, 0.3333, 0.5573], ["N", 0.8333, 0.6667, 0.5573], ["N", 0.8333, 0.1667, 0.5573], ["Ga", 0.0, 0.5, 0.5134], ["Ga", 0.1667, 0.8333, 0.5134], ["Ga", 0.0, 0.0, 0.5134], ["Ga", 0.1667, 0.3333, 0.5134], ["Ga", 0.3333, 0.6667, 0.5134], ["Ga", 0.3333, 0.1667, 0.5134], ["Ga", 0.5, 0.5, 0.5134], ["Ga", 0.6667, 0.8333, 0.5134], ["Ga", 0.5, 0.0, 0.5134], ["Ga", 0.6667, 0.3333, 0.5134], ["Ga", 0.8333, 0.6667, 0.5134], ["Ga", 0.8333, 0.1667, 0.5134], ["N", 0.1667, 0.6667, 0.499], ["N", 0.3333, 1.0, 0.499], ["N", 0.1667, 0.1667, 0.499], ["N", 0.3333, 0.5, 0.499], ["N", 0.5, 0.8333, 0.499], ["N", 0.5, 0.3333, 0.499], ["N", 0.6667, 0.6667, 0.499], ["N", 0.8333, 1.0, 0.499], ["N", 0.6667, 0.1667, 0.499], ["N", 0.8333, 0.5, 0.499], ["N", 0.0, 0.8333, 0.499], ["N", 1.0, 0.3333, 0.499], ["Ga", 0.1667, 0.6667, 0.4551], ["Ga", 0.3333, 1.0, 0.4551], ["Ga", 0.1667, 0.1667, 0.4551], ["Ga", 0.3333, 0.5, 0.4551], ["Ga", 0.5, 0.8333, 0.4551], ["Ga", 0.5, 0.3333, 0.4551], ["Ga", 0.6667, 0.6667, 0.4551], ["Ga", 0.8333, 1.0, 0.4551], ["Ga", 0.6667, 0.1667, 0.4551], ["Ga", 0.8333, 0.5, 0.4551], ["Ga", 0.0, 0.8333, 0.4551], ["Ga", 1.0, 0.3333, 0.4551], ["N", 0.0, 0.5, 0.4407], ["N", 0.1667, 0.8333, 0.4407], ["N", 0.0, 0.0, 0.4407], ["N", 0.1667, 0.3333, 0.4407], ["N", 0.3333, 0.6667, 0.4407], ["N", 0.3333, 0.1667, 0.4407], ["N", 0.5, 0.5, 0.4407], ["N", 0.6667, 0.8333, 0.4407], ["N", 0.5, 0.0, 0.4407], ["N", 0.6667, 0.3333, 0.4407], ["N", 0.8333, 0.6667, 0.4407], ["N", 0.8333, 0.1667, 0.4407], ["Ga", 0.0, 0.5, 0.3968], ["Ga", 0.1667, 0.8333, 0.3968], ["Ga", 0.0, 0.0, 0.3968], ["Ga", 0.1667, 0.3333, 0.3968], ["Ga", 0.3333, 0.6667, 0.3968], ["Ga", 0.3333, 0.1667, 0.3968], ["Ga", 0.5, 0.5, 0.3968], ["Ga", 0.6667, 0.8333, 0.3968], ["Ga", 0.5, 0.0, 0.3968], ["Ga", 0.6667, 0.3333, 0.3968], ["Ga", 0.8333, 0.6667, 0.3968], ["Ga", 0.8333, 0.1667, 0.3968], ["N", 0.1667, 0.6667, 0.3824], ["N", 0.3333, 1.0, 0.3824], ["N", 0.1667, 0.1667, 0.3824], ["N", 0.3333, 0.5, 0.3824], ["N", 0.5, 0.8333, 0.3824], ["N", 0.5, 0.3333, 0.3824], ["N", 0.6667, 0.6667, 0.3824], ["N", 0.8333, 1.0, 0.3824], ["N", 0.6667, 0.1667, 0.3824], ["N", 0.8333, 0.5, 0.3824], ["N", 0.0, 0.8333, 0.3824], ["N", 1.0, 0.3333, 0.3824], ["H", 0.3333, 1.0, 0.3595], ["H", 0.1667, 0.1667, 0.3595], ["H", 0.3333, 0.5, 0.3595], ["H", 0.5, 0.8333, 0.3595], ["H", 0.6667, 0.6667, 0.3595], ["H", 0.6667, 0.1667, 0.3595], ["H", 0.8333, 0.5, 0.3595], ["H", 0.0, 0.8333, 0.3595], ["H", 1.0, 0.3333, 0.3595], ["Ga", 0.9972, 0.4975, 0.0042], ["Ga", 0.1678, 0.8302, 0.9997], ["Ga", 0.0004, 0.9917, 0.9974], ["Ga", 0.167, 0.3257, 0.0018], ["Ga", 0.3301, 0.6613, 1.0], ["Ga", 0.3366, 0.1628, 0.9984], ["Ga", 0.4996, 0.4952, 0.9993], ["Ga", 0.6658, 0.8245, 0.9957], ["Ga", 0.5052, 0.9989, 0.9956], ["Ga", 0.6644, 0.3314, 0.0004], ["Ga", 0.8325, 0.6616, 0.0007], ["Ga", 0.8332, 0.1631, 0.0075], ["N", 0.1677, 0.6654, 0.015], ["N", 0.3396, 0.9978, 0.0129], ["N", 0.166, 0.1588, 0.0136], ["N", 0.3313, 0.4962, 0.0146], ["N", 0.5006, 0.8304, 0.0115], ["N", 0.4973, 0.3293, 0.0148], ["N", 0.6642, 0.6633, 0.0142], ["N", 0.8326, 0.9935, 0.0125], ["N", 0.6658, 0.1625, 0.0145], ["N", 0.8301, 0.4946, 0.0166], ["N", 0.0011, 0.8294, 0.0147], ["N", 0.0012, 0.3285, 0.0159], ["Ga", 0.168, 0.668, 0.0587], ["Ga", 0.3348, 0.0001, 0.0572], ["Ga", 0.1668, 0.1647, 0.0578], ["Ga", 0.3339, 0.5001, 0.0584], ["Ga", 0.5007, 0.8338, 0.0567], ["Ga", 0.4991, 0.333, 0.0582], ["Ga", 0.666, 0.6661, 0.0578], ["Ga", 0.8333, 0.9964, 0.0581], ["Ga", 0.6643, 0.166, 0.0588], ["Ga", 0.8321, 0.4997, 0.0593], ["Ga", 0.0004, 0.8327, 0.0581], ["Ga", 0.0015, 0.3337, 0.0599], ["N", 0.0, 0.5, 0.0727], ["N", 0.1667, 0.8333, 0.0727], ["N", 0.0, 0.0, 0.0727], ["N", 0.1667, 0.3333, 0.0727], ["N", 0.3333, 0.6667, 0.0727], ["N", 0.3333, 0.1667, 0.0727], ["N", 0.5, 0.5, 0.0727], ["N", 0.6667, 0.8333, 0.0727], ["N", 0.5, 0.0, 0.0727], ["N", 0.6667, 0.3333, 0.0727], ["N", 0.8333, 0.6667, 0.0727], ["N", 0.8333, 0.1667, 0.0727], ["Ga", 0.0, 0.5, 0.1166], ["Ga", 0.1667, 0.8333, 0.1166], ["Ga", 0.0, 0.0, 0.1166], ["Ga", 0.1667, 0.3333, 0.1166], ["Ga", 0.3333, 0.6667, 0.1166], ["Ga", 0.3333, 0.1667, 0.1166], ["Ga", 0.5, 0.5, 0.1166], ["Ga", 0.6667, 0.8333, 0.1166], ["Ga", 0.5, 0.0, 0.1166], ["Ga", 0.6667, 0.3333, 0.1166], ["Ga", 0.8333, 0.6667, 0.1166], ["Ga", 0.8333, 0.1667, 0.1166], ["N", 0.1667, 0.6667, 0.131], ["N", 0.3333, 1.0, 0.131], ["N", 0.1667, 0.1667, 0.131], ["N", 0.3333, 0.5, 0.131], ["N", 0.5, 0.8333, 0.131], ["N", 0.5, 0.3333, 0.131], ["N", 0.6667, 0.6667, 0.131], ["N", 0.8333, 1.0, 0.131], ["N", 0.6667, 0.1667, 0.131], ["N", 0.8333, 0.5, 0.131], ["N", 0.0, 0.8333, 0.131], ["N", 1.0, 0.3333, 0.131], ["Ga", 0.1667, 0.6667, 0.175], ["Ga", 0.3333, 1.0, 0.175], ["Ga", 0.1667, 0.1667, 0.175], ["Ga", 0.3333, 0.5, 0.175], ["Ga", 0.5, 0.8333, 0.175], ["Ga", 0.5, 0.3333, 0.175], ["Ga", 0.6667, 0.6667, 0.175], ["Ga", 0.8333, 1.0, 0.175], ["Ga", 0.6667, 0.1667, 0.175], ["Ga", 0.8333, 0.5, 0.175], ["Ga", 0.0, 0.8333, 0.175], ["Ga", 1.0, 0.3333, 0.175], ["N", 0.0, 0.5, 0.1893], ["N", 0.1667, 0.8333, 0.1893], ["N", 0.0, 0.0, 0.1893], ["N", 0.1667, 0.3333, 0.1893], ["N", 0.3333, 0.6667, 0.1893], ["N", 0.3333, 0.1667, 0.1893], ["N", 0.5, 0.5, 0.1893], ["N", 0.6667, 0.8333, 0.1893], ["N", 0.5, 0.0, 0.1893], ["N", 0.6667, 0.3333, 0.1893], ["N", 0.8333, 0.6667, 0.1893], ["N", 0.8333, 0.1667, 0.1893], ["Ga", 0.0, 0.5, 0.2333], ["Ga", 0.1667, 0.8333, 0.2333], ["Ga", 0.0, 0.0, 0.2333], ["Ga", 0.1667, 0.3333, 0.2333], ["Ga", 0.3333, 0.6667, 0.2333], ["Ga", 0.3333, 0.1667, 0.2333], ["Ga", 0.5, 0.5, 0.2333], ["Ga", 0.6667, 0.8333, 0.2333], ["Ga", 0.5, 0.0, 0.2333], ["Ga", 0.6667, 0.3333, 0.2333], ["Ga", 0.8333, 0.6667, 0.2333], ["Ga", 0.8333, 0.1667, 0.2333], ["N", 0.1667, 0.6667, 0.2477], ["N", 0.3333, 1.0, 0.2477], ["N", 0.1667, 0.1667, 0.2477], ["N", 0.3333, 0.5, 0.2477], ["N", 0.5, 0.8333, 0.2477], ["N", 0.5, 0.3333, 0.2477], ["N", 0.6667, 0.6667, 0.2477], ["N", 0.8333, 1.0, 0.2477], ["N", 0.6667, 0.1667, 0.2477], ["N", 0.8333, 0.5, 0.2477], ["N", 0.0, 0.8333, 0.2477], ["N", 1.0, 0.3333, 0.2477], ["H", 0.3333, 1.0, 0.2706], ["H", 0.1667, 0.1667, 0.2706], ["H", 0.3333, 0.5, 0.2706], ["H", 0.5, 0.8333, 0.2706], ["H", 0.6667, 0.6667, 0.2706], ["H", 0.6667, 0.1667, 0.2706], ["H", 0.8333, 0.5, 0.2706], ["H", 0.0, 0.8333, 0.2706], ["H", 1.0, 0.3333, 0.2706], ["Nb", 0.4439, 0.3421, 0.7659], ["O", 0.6509, 0.8614, 0.6723], ["O", 0.6218, 0.6282, 0.9027], ["O", 0.9957, 0.9704, 0.6696], ["O", 0.7215, 0.3465, 0.9002], ["Nb", 0.8833, 0.1259, 0.7675], ["Zr", 0.8435, 0.2658, 0.8823], ["O", 0.3052, 0.6288, 0.9569], ["O", 0.1854, 0.1467, 0.9032], ["O", 0.8517, 0.6304, 0.7293], ["N", 0.6588, 0.3242, 0.9588], ["O", 0.7606, 0.2384, 0.838], ["Zr", 0.4175, 0.8755, 0.764], ["O", 0.369, 0.1931, 0.7937], ["O", 0.0184, 0.4924, 0.6704], ["O", 0.5227, 0.8358, 0.8415], ["Zr", 0.946, 0.3743, 0.8091], ["O", 0.293, 0.4675, 0.9094], ["O", 0.7893, 0.9244, 0.7721], ["O", 0.8865, 0.1479, 0.7251], ["O", 0.6976, 0.7244, 0.717], ["O", 0.587, 0.3777, 0.7293], ["O", 0.6471, 0.3568, 0.6723], ["Zr", 0.7543, 0.3559, 0.7515], ["N", 0.3332, 0.1582, 0.9548], ["Zr", 0.481, 0.1744, 0.7024], ["O", 0.6731, 0.6311, 0.7808], ["O", 0.2131, 0.7635, 0.8683], ["O", 0.0399, 0.4487, 0.9039], ["N", 0.0299, 0.2416, 0.7949], ["O", 0.1579, 0.8324, 0.6683], ["Nb", 0.3493, 0.1648, 0.8689], ["Zr", 0.6434, 0.4808, 0.877], ["Zr", 0.6754, 0.5301, 0.696], ["O", 0.8191, 0.9358, 0.8981], ["Zr", 0.4906, 0.6618, 0.823], ["O", 0.4162, 0.0477, 0.8441], ["Zr", 0.4241, 0.8943, 0.8715], ["N", 0.0054, 0.9612, 0.9552], ["N", 0.344, 0.4177, 0.7858], ["Nb", 0.135, 0.4684, 0.9414], ["N", 0.4923, 0.0174, 0.6749], ["Nb", 0.8045, 0.7709, 0.7552], ["N", 0.0334, 0.8627, 0.9006], ["N", 0.1129, 0.0377, 0.7828], ["Nb", 0.3411, 0.3185, 0.9341], ["N", 0.8296, 0.6464, 0.9594], ["O", 0.1896, 0.846, 0.9581], ["Nb", 0.8065, 0.6151, 0.8131], ["Nb", 0.2739, 0.5337, 0.757], ["Nb", 0.1123, 0.9056, 0.8093], ["N", 0.166, 0.0518, 0.8434], ["Zr", 0.4892, 0.6513, 0.93], ["O", 0.9465, 0.4514, 0.7313], ["Zr", 0.5785, 0.1906, 0.8167], ["O", 0.8171, 0.516, 0.8487], ["O", 0.8387, 0.6058, 0.9018], ["N", 0.3722, 0.9949, 0.73], ["O", 0.6331, 0.5952, 0.838], ["N", 0.4598, 0.4726, 0.9574], ["Nb", 0.1582, 0.9706, 0.9355], ["O", 0.1532, 0.3193, 0.9586], ["Zr", 0.683, 0.9823, 0.9235], ["Zr", 0.5442, 0.1856, 0.9267], ["Zr", 0.0096, 0.6969, 0.8723], ["O", 0.5257, 0.0268, 0.7907], ["Zr", 0.8293, 0.7741, 0.9271], ["O", 0.8433, 0.1891, 0.6699], ["O", 0.164, 0.3808, 0.7275], ["O", 0.9968, 0.2053, 0.8701], ["O", 0.3453, 0.2044, 0.6729], ["N", 0.9532, 0.7773, 0.8372], ["Zr", 0.5013, 0.6961, 0.7029], ["O", 0.2773, 0.3108, 0.8525], ["N", 0.2981, 0.6826, 0.7311], ["O", 0.9999, 0.9301, 0.7309], ["O", 0.3152, 0.5632, 0.8433], ["O", 0.3538, 0.0365, 0.8993], ["N", 0.9995, 0.4833, 0.9622], ["O", 0.6141, 0.3485, 0.7851], ["O", 0.6144, 0.0758, 0.8909], ["Zr", 0.1804, 0.4135, 0.8699], ["N", 0.494, 0.5177, 0.6757], ["Zr", 0.2036, 0.2263, 0.8103], ["O", 0.5511, 0.0267, 0.9538], ["Zr", 0.8299, 0.4814, 0.9397], ["O", 0.5585, 0.8858, 0.7269], ["N", 0.8782, 0.5054, 0.789], ["Zr", 0.6824, 0.0395, 0.6965], ["O", 0.1241, 0.7995, 0.7229], ["O", 0.668, 0.1965, 0.7194], ["N", 0.6627, 0.8119, 0.9525], ["O", 0.4284, 0.5143, 0.7308], ["N", 0.9426, 0.7596, 0.7812], ["Nb", 0.1953, 0.9954, 0.7469], ["Zr", 0.0362, 0.6463, 0.7585], ["O", 0.8377, 0.182, 0.9228], ["Zr", 0.9988, 0.3477, 0.6979], ["N", 0.2163, 0.8548, 0.7796], ["Zr", 0.9853, 0.8173, 0.6924], ["O", 0.4303, 0.7039, 0.7823], ["O", 0.1539, 0.3271, 0.6712], ["N", 0.7862, 0.2186, 0.7777], ["O", 0.0225, 0.4384, 0.8499], ["N", 0.3136, 0.2057, 0.7335], ["N", 0.4638, 0.3186, 0.9023], ["O", 0.4861, 0.8093, 0.9058], ["Zr", 0.3053, 0.833, 0.6968], ["O", 0.523, 0.3034, 0.848], ["Zr", 0.3084, 0.3469, 0.6993], ["Zr", 0.0151, 0.0295, 0.8783], ["O", 0.8325, 0.6588, 0.6677], ["O", 0.3586, 0.7014, 0.672], ["O", 0.1249, 0.5285, 0.7804]]}, "structure_after_r2scan": {"lattice_angstrom": [[9.567, 5.524, 0.0], [-9.567, 5.524, 0.0], [0.0, 0.0, 44.533]], "sites_fractional": [["Ga", 0.0021, 0.5042, 0.6302], ["Ga", 0.167, 0.8383, 0.6271], ["Ga", 0.0002, 0.003, 0.6295], ["Ga", 0.1648, 0.3364, 0.6293], ["Ga", 0.336, 0.6735, 0.6307], ["Ga", 0.3347, 0.1753, 0.6313], ["Ga", 0.5002, 0.5052, 0.6325], ["Ga", 0.6673, 0.842, 0.6303], ["Ga", 0.4993, 0.007, 0.6323], ["Ga", 0.6662, 0.3391, 0.6311], ["Ga", 0.8336, 0.6697, 0.6259], ["Ga", 0.8354, 0.174, 0.6283], ["N", 0.1691, 0.6706, 0.6156], ["N", 0.3347, 0.0086, 0.6161], ["N", 0.1675, 0.1707, 0.6159], ["N", 0.3338, 0.505, 0.6167], ["N", 0.5002, 0.8408, 0.6158], ["N", 0.5007, 0.3403, 0.616], ["N", 0.6651, 0.6727, 0.616], ["N", 0.8344, 0.0053, 0.6156], ["N", 0.6659, 0.1722, 0.6162], ["N", 0.8342, 0.5011, 0.6153], ["N", 0.0003, 0.8367, 0.6138], ["N", 0.0017, 0.3381, 0.6146], ["Ga", 0.1672, 0.6665, 0.5718], ["Ga", 0.3347, 0.0022, 0.5721], ["Ga", 0.1673, 0.1672, 0.572], ["Ga", 0.3339, 0.5009, 0.5724], ["Ga", 0.4999, 0.8347, 0.5722], ["Ga", 0.5001, 0.3345, 0.5724], ["Ga", 0.6651, 0.6672, 0.5719], ["Ga", 0.8333, 0.0003, 0.5718], ["Ga", 0.6658, 0.1672, 0.5723], ["Ga", 0.8333, 0.4988, 0.5716], ["Ga", 0.0003, 0.8341, 0.5707], ["Ga", 0.0005, 0.334, 0.5713], ["N", 0.0, 0.5, 0.5573], ["N", 0.1667, 0.8333, 0.5573], ["N", 0.0, 0.0, 0.5573], ["N", 0.1667, 0.3333, 0.5573], ["N", 0.3333, 0.6667, 0.5573], ["N", 0.3333, 0.1667, 0.5573], ["N", 0.5, 0.5, 0.5573], ["N", 0.6667, 0.8333, 0.5573], ["N", 0.5, 0.0, 0.5573], ["N", 0.6667, 0.3333, 0.5573], ["N", 0.8333, 0.6667, 0.5573], ["N", 0.8333, 0.1667, 0.5573], ["Ga", 0.0, 0.5, 0.5134], ["Ga", 0.1667, 0.8333, 0.5134], ["Ga", 0.0, 0.0, 0.5134], ["Ga", 0.1667, 0.3333, 0.5134], ["Ga", 0.3333, 0.6667, 0.5134], ["Ga", 0.3333, 0.1667, 0.5134], ["Ga", 0.5, 0.5, 0.5134], ["Ga", 0.6667, 0.8333, 0.5134], ["Ga", 0.5, 0.0, 0.5134], ["Ga", 0.6667, 0.3333, 0.5134], ["Ga", 0.8333, 0.6667, 0.5134], ["Ga", 0.8333, 0.1667, 0.5134], ["N", 0.1667, 0.6667, 0.499], ["N", 0.3333, 1.0, 0.499], ["N", 0.1667, 0.1667, 0.499], ["N", 0.3333, 0.5, 0.499], ["N", 0.5, 0.8333, 0.499], ["N", 0.5, 0.3333, 0.499], ["N", 0.6667, 0.6667, 0.499], ["N", 0.8333, 1.0, 0.499], ["N", 0.6667, 0.1667, 0.499], ["N", 0.8333, 0.5, 0.499], ["N", 0.0, 0.8333, 0.499], ["N", 1.0, 0.3333, 0.499], ["Ga", 0.1667, 0.6667, 0.4551], ["Ga", 0.3333, 1.0, 0.4551], ["Ga", 0.1667, 0.1667, 0.4551], ["Ga", 0.3333, 0.5, 0.4551], ["Ga", 0.5, 0.8333, 0.4551], ["Ga", 0.5, 0.3333, 0.4551], ["Ga", 0.6667, 0.6667, 0.4551], ["Ga", 0.8333, 1.0, 0.4551], ["Ga", 0.6667, 0.1667, 0.4551], ["Ga", 0.8333, 0.5, 0.4551], ["Ga", 0.0, 0.8333, 0.4551], ["Ga", 1.0, 0.3333, 0.4551], ["N", 0.0, 0.5, 0.4407], ["N", 0.1667, 0.8333, 0.4407], ["N", 0.0, 0.0, 0.4407], ["N", 0.1667, 0.3333, 0.4407], ["N", 0.3333, 0.6667, 0.4407], ["N", 0.3333, 0.1667, 0.4407], ["N", 0.5, 0.5, 0.4407], ["N", 0.6667, 0.8333, 0.4407], ["N", 0.5, 0.0, 0.4407], ["N", 0.6667, 0.3333, 0.4407], ["N", 0.8333, 0.6667, 0.4407], ["N", 0.8333, 0.1667, 0.4407], ["Ga", 0.0, 0.5, 0.3968], ["Ga", 0.1667, 0.8333, 0.3968], ["Ga", 0.0, 0.0, 0.3968], ["Ga", 0.1667, 0.3333, 0.3968], ["Ga", 0.3333, 0.6667, 0.3968], ["Ga", 0.3333, 0.1667, 0.3968], ["Ga", 0.5, 0.5, 0.3968], ["Ga", 0.6667, 0.8333, 0.3968], ["Ga", 0.5, 0.0, 0.3968], ["Ga", 0.6667, 0.3333, 0.3968], ["Ga", 0.8333, 0.6667, 0.3968], ["Ga", 0.8333, 0.1667, 0.3968], ["N", 0.1667, 0.6667, 0.3824], ["N", 0.3333, 1.0, 0.3824], ["N", 0.1667, 0.1667, 0.3824], ["N", 0.3333, 0.5, 0.3824], ["N", 0.5, 0.8333, 0.3824], ["N", 0.5, 0.3333, 0.3824], ["N", 0.6667, 0.6667, 0.3824], ["N", 0.8333, 1.0, 0.3824], ["N", 0.6667, 0.1667, 0.3824], ["N", 0.8333, 0.5, 0.3824], ["N", 0.0, 0.8333, 0.3824], ["N", 1.0, 0.3333, 0.3824], ["H", 0.3333, 1.0, 0.3595], ["H", 0.1667, 0.1667, 0.3595], ["H", 0.3333, 0.5, 0.3595], ["H", 0.5, 0.8333, 0.3595], ["H", 0.6667, 0.6667, 0.3595], ["H", 0.6667, 0.1667, 0.3595], ["H", 0.8333, 0.5, 0.3595], ["H", 0.0, 0.8333, 0.3595], ["H", 1.0, 0.3333, 0.3595], ["Ga", 0.9977, 0.4973, 0.0042], ["Ga", 0.1678, 0.83, 0.9998], ["Ga", 0.0006, 0.9906, 0.9972], ["Ga", 0.1663, 0.325, 0.002], ["Ga", 0.3294, 0.6603, 0.0001], ["Ga", 0.3358, 0.1618, 0.9985], ["Ga", 0.4978, 0.4936, 0.9993], ["Ga", 0.6647, 0.8231, 0.9957], ["Ga", 0.5043, 0.9976, 0.9959], ["Ga", 0.664, 0.3299, 0.0003], ["Ga", 0.8325, 0.6607, 0.0003], ["Ga", 0.8328, 0.1629, 0.0068], ["N", 0.168, 0.6652, 0.0152], ["N", 0.3393, 0.9971, 0.0133], ["N", 0.1655, 0.1581, 0.0138], ["N", 0.3305, 0.4954, 0.0149], ["N", 0.4999, 0.8292, 0.0117], ["N", 0.4973, 0.3285, 0.0148], ["N", 0.6639, 0.6618, 0.014], ["N", 0.8324, 0.9932, 0.0123], ["N", 0.6652, 0.1613, 0.0146], ["N", 0.83, 0.4937, 0.0164], ["N", 0.0009, 0.8283, 0.0148], ["N", 0.0008, 0.3278, 0.016], ["Ga", 0.168, 0.668, 0.0587], ["Ga", 0.3348, 0.0001, 0.0573], ["Ga", 0.1667, 0.1646, 0.0578], ["Ga", 0.3338, 0.5, 0.0584], ["Ga", 0.5005, 0.8336, 0.0567], ["Ga", 0.4992, 0.3329, 0.0581], ["Ga", 0.666, 0.6659, 0.0576], ["Ga", 0.8333, 0.9965, 0.0578], ["Ga", 0.6644, 0.166, 0.0586], ["Ga", 0.832, 0.4996, 0.0591], ["Ga", 0.0003, 0.8325, 0.058], ["Ga", 0.0012, 0.3335, 0.0598], ["N", 0.0, 0.5, 0.0727], ["N", 0.1667, 0.8333, 0.0727], ["N", 0.0, 0.0, 0.0727], ["N", 0.1667, 0.3333, 0.0727], ["N", 0.3333, 0.6667, 0.0727], ["N", 0.3333, 0.1667, 0.0727], ["N", 0.5, 0.5, 0.0727], ["N", 0.6667, 0.8333, 0.0727], ["N", 0.5, 0.0, 0.0727], ["N", 0.6667, 0.3333, 0.0727], ["N", 0.8333, 0.6667, 0.0727], ["N", 0.8333, 0.1667, 0.0727], ["Ga", 0.0, 0.5, 0.1166], ["Ga", 0.1667, 0.8333, 0.1166], ["Ga", 0.0, 0.0, 0.1166], ["Ga", 0.1667, 0.3333, 0.1166], ["Ga", 0.3333, 0.6667, 0.1166], ["Ga", 0.3333, 0.1667, 0.1166], ["Ga", 0.5, 0.5, 0.1166], ["Ga", 0.6667, 0.8333, 0.1166], ["Ga", 0.5, 0.0, 0.1166], ["Ga", 0.6667, 0.3333, 0.1166], ["Ga", 0.8333, 0.6667, 0.1166], ["Ga", 0.8333, 0.1667, 0.1166], ["N", 0.1667, 0.6667, 0.131], ["N", 0.3333, 1.0, 0.131], ["N", 0.1667, 0.1667, 0.131], ["N", 0.3333, 0.5, 0.131], ["N", 0.5, 0.8333, 0.131], ["N", 0.5, 0.3333, 0.131], ["N", 0.6667, 0.6667, 0.131], ["N", 0.8333, 1.0, 0.131], ["N", 0.6667, 0.1667, 0.131], ["N", 0.8333, 0.5, 0.131], ["N", 0.0, 0.8333, 0.131], ["N", 1.0, 0.3333, 0.131], ["Ga", 0.1667, 0.6667, 0.175], ["Ga", 0.3333, 1.0, 0.175], ["Ga", 0.1667, 0.1667, 0.175], ["Ga", 0.3333, 0.5, 0.175], ["Ga", 0.5, 0.8333, 0.175], ["Ga", 0.5, 0.3333, 0.175], ["Ga", 0.6667, 0.6667, 0.175], ["Ga", 0.8333, 1.0, 0.175], ["Ga", 0.6667, 0.1667, 0.175], ["Ga", 0.8333, 0.5, 0.175], ["Ga", 0.0, 0.8333, 0.175], ["Ga", 1.0, 0.3333, 0.175], ["N", 0.0, 0.5, 0.1893], ["N", 0.1667, 0.8333, 0.1893], ["N", 0.0, 0.0, 0.1893], ["N", 0.1667, 0.3333, 0.1893], ["N", 0.3333, 0.6667, 0.1893], ["N", 0.3333, 0.1667, 0.1893], ["N", 0.5, 0.5, 0.1893], ["N", 0.6667, 0.8333, 0.1893], ["N", 0.5, 0.0, 0.1893], ["N", 0.6667, 0.3333, 0.1893], ["N", 0.8333, 0.6667, 0.1893], ["N", 0.8333, 0.1667, 0.1893], ["Ga", 0.0, 0.5, 0.2333], ["Ga", 0.1667, 0.8333, 0.2333], ["Ga", 0.0, 0.0, 0.2333], ["Ga", 0.1667, 0.3333, 0.2333], ["Ga", 0.3333, 0.6667, 0.2333], ["Ga", 0.3333, 0.1667, 0.2333], ["Ga", 0.5, 0.5, 0.2333], ["Ga", 0.6667, 0.8333, 0.2333], ["Ga", 0.5, 0.0, 0.2333], ["Ga", 0.6667, 0.3333, 0.2333], ["Ga", 0.8333, 0.6667, 0.2333], ["Ga", 0.8333, 0.1667, 0.2333], ["N", 0.1667, 0.6667, 0.2477], ["N", 0.3333, 1.0, 0.2477], ["N", 0.1667, 0.1667, 0.2477], ["N", 0.3333, 0.5, 0.2477], ["N", 0.5, 0.8333, 0.2477], ["N", 0.5, 0.3333, 0.2477], ["N", 0.6667, 0.6667, 0.2477], ["N", 0.8333, 1.0, 0.2477], ["N", 0.6667, 0.1667, 0.2477], ["N", 0.8333, 0.5, 0.2477], ["N", 0.0, 0.8333, 0.2477], ["N", 1.0, 0.3333, 0.2477], ["H", 0.3333, 1.0, 0.2706], ["H", 0.1667, 0.1667, 0.2706], ["H", 0.3333, 0.5, 0.2706], ["H", 0.5, 0.8333, 0.2706], ["H", 0.6667, 0.6667, 0.2706], ["H", 0.6667, 0.1667, 0.2706], ["H", 0.8333, 0.5, 0.2706], ["H", 0.0, 0.8333, 0.2706], ["H", 1.0, 0.3333, 0.2706], ["Nb", 0.4505, 0.3474, 0.7671], ["O", 0.6559, 0.8644, 0.6718], ["O", 0.6202, 0.6236, 0.9032], ["O", 0.9989, 0.9766, 0.6696], ["O", 0.7205, 0.3436, 0.9], ["Nb", 0.8925, 0.1278, 0.7674], ["Zr", 0.8412, 0.2616, 0.882], ["O", 0.3052, 0.6257, 0.9576], ["O", 0.1844, 0.1422, 0.9036], ["O", 0.8601, 0.6383, 0.7282], ["N", 0.6613, 0.3209, 0.9586], ["O", 0.7572, 0.2331, 0.8384], ["Zr", 0.4157, 0.8787, 0.7645], ["O", 0.3708, 0.1928, 0.7932], ["O", 0.0144, 0.4906, 0.6707], ["O", 0.5142, 0.8222, 0.8408], ["Zr", 0.9478, 0.3732, 0.8092], ["O", 0.2907, 0.4633, 0.9097], ["O", 0.7931, 0.926, 0.772], ["O", 0.8852, 0.1471, 0.7247], ["O", 0.7017, 0.7256, 0.7166], ["O", 0.5921, 0.3822, 0.73], ["O", 0.6522, 0.3575, 0.6726], ["Zr", 0.7562, 0.3537, 0.7524], ["N", 0.3314, 0.1552, 0.9554], ["Zr", 0.4828, 0.1771, 0.7028], ["O", 0.6723, 0.629, 0.78], ["O", 0.2116, 0.7574, 0.8693], ["O", 0.0384, 0.446, 0.9046], ["N", 0.0355, 0.2446, 0.7964], ["O", 0.1608, 0.8347, 0.6687], ["Nb", 0.3465, 0.1576, 0.8692], ["Zr", 0.6414, 0.478, 0.8766], ["Zr", 0.6855, 0.5315, 0.6959], ["O", 0.8181, 0.9332, 0.8989], ["Zr", 0.484, 0.6486, 0.8211], ["O", 0.4141, 0.0428, 0.8446], ["Zr", 0.4224, 0.8861, 0.8708], ["N", 0.0057, 0.9602, 0.9554], ["N", 0.355, 0.4252, 0.7874], ["Nb", 0.1345, 0.466, 0.9415], ["N", 0.4943, 0.0204, 0.6753], ["Nb", 0.8086, 0.7725, 0.7554], ["N", 0.0303, 0.859, 0.9009], ["N", 0.1094, 0.0397, 0.7833], ["Nb", 0.341, 0.3138, 0.9341], ["N", 0.8298, 0.6429, 0.9591], ["O", 0.1904, 0.846, 0.9586], ["Nb", 0.8066, 0.6107, 0.8122], ["Nb", 0.269, 0.5384, 0.7568], ["Nb", 0.1121, 0.906, 0.8088], ["N", 0.1655, 0.0471, 0.8439], ["Zr", 0.4872, 0.6478, 0.9301], ["O", 0.9458, 0.4494, 0.7314], ["Zr", 0.5769, 0.1885, 0.8177], ["O", 0.8152, 0.5127, 0.8479], ["O", 0.8366, 0.6026, 0.9015], ["N", 0.3727, 0.9998, 0.7306], ["O", 0.6299, 0.5893, 0.8376], ["N", 0.4569, 0.4684, 0.9577], ["Nb", 0.1566, 0.9678, 0.9353], ["O", 0.1505, 0.317, 0.9593], ["Zr", 0.6807, 0.9778, 0.9235], ["Zr", 0.5462, 0.1815, 0.9263], ["Zr", 0.0084, 0.6943, 0.872], ["O", 0.5283, 0.028, 0.791], ["Zr", 0.8272, 0.7694, 0.9265], ["O", 0.8401, 0.1872, 0.6699], ["O", 0.1615, 0.3788, 0.7282], ["O", 0.995, 0.2012, 0.8723], ["O", 0.3475, 0.2073, 0.6733], ["N", 0.9528, 0.7728, 0.8365], ["Zr", 0.5122, 0.698, 0.7007], ["O", 0.2747, 0.3041, 0.8535], ["N", 0.2672, 0.6799, 0.7336], ["O", 0.0033, 0.9395, 0.7308], ["O", 0.31, 0.5533, 0.8425], ["O", 0.3513, 0.0327, 0.9], ["N", 0.0002, 0.4826, 0.9625], ["O", 0.6192, 0.3513, 0.7866], ["O", 0.6111, 0.0698, 0.891], ["Zr", 0.1779, 0.4095, 0.8702], ["N", 0.5, 0.5183, 0.6759], ["Zr", 0.2084, 0.2296, 0.8106], ["O", 0.5498, 0.0236, 0.9545], ["Zr", 0.8307, 0.478, 0.9392], ["O", 0.5406, 0.8763, 0.7249], ["N", 0.8811, 0.5058, 0.7882], ["Zr", 0.6833, 0.0405, 0.697], ["O", 0.1277, 0.8123, 0.7234], ["O", 0.6663, 0.1934, 0.7204], ["N", 0.6601, 0.808, 0.9528], ["O", 0.4232, 0.5242, 0.7302], ["N", 0.944, 0.7592, 0.7805], ["Nb", 0.1967, 0.0049, 0.7469], ["Zr", 0.0433, 0.6474, 0.7573], ["O", 0.8292, 0.1798, 0.9238], ["Zr", 0.9981, 0.3462, 0.6979], ["N", 0.2184, 0.8578, 0.7805], ["Zr", 0.9889, 0.8241, 0.6925], ["O", 0.4264, 0.7035, 0.781], ["O", 0.1558, 0.3301, 0.6715], ["N", 0.7926, 0.2162, 0.7778], ["O", 0.0161, 0.4287, 0.8509], ["N", 0.3151, 0.2115, 0.7341], ["N", 0.4642, 0.3151, 0.9027], ["O", 0.4842, 0.8045, 0.9059], ["Zr", 0.3066, 0.8352, 0.6976], ["O", 0.5187, 0.2984, 0.8484], ["Zr", 0.3092, 0.3509, 0.6998], ["Zr", 0.0136, 0.0263, 0.8783], ["O", 0.8376, 0.6635, 0.6675], ["O", 0.3577, 0.6999, 0.6729], ["O", 0.123, 0.5255, 0.7824]]}, "definitions": "The barrier for holes is the channel's valence edge less the insulator's, and that for electrons is the insulator's conduction edge less the channel's. By our own rule, the glass's valence edge passes over one filled level for every 20 anions, which in oxides usually puts it 0.2 to 0.7 eV under the highest, and with nitrogen can put it further. Its conduction edge passes over up to as many empty levels that are spread over fewer than ten atoms.", "run_times": ["r²SCAN and HSE06 on the channel's crystal (4 atoms): 11 s on 16 vCPUs (Intel Xeon).", "melt, quench and vibrations of the glass with PET-MAD, 6 runs (106 atoms): 2,060 to 2,138 s each on 4 vCPUs (AMD EPYC).", "r²SCAN relaxation of the glass in the DFT code, 6 runs (106 atoms): 208 to 1,317 s each on 16 vCPUs (AMD EPYC, Intel Xeon).", "levels of the glass in the DFT code, once with HSE06 and twice with dielectric-dependent PBE0, 6 runs (106 atoms): 224 to 548 s each on 16 vCPUs (AMD EPYC, Intel Xeon).", "melt and quench of the insulator on the channel with PET-MAD, 10 runs (282 atoms): 804 to 4,902 s each on 16 vCPUs (AMD EPYC, Intel Xeon).", "r²SCAN relaxation of the stack in the DFT code, 10 runs (372 atoms): 302 to 937 s each on 16 vCPUs (AMD EPYC, Intel Xeon)."]}